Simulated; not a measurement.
{"fragment": "SiF3", "formula": "SiF3", "covered_by": "Cl*, 3 in the cell, or 3.1 a nm²", "face": "CsCl-type RuSi(110)", "about": "Part of a network of reactions for the thermal atomic layer deposition of RuSi on itself. The slab was cut from the crystal at rev-vdW-DF2's lattice (a = 2.931 Å), and is 6.3 Å thick, with its lowest 50% of atoms held and Ru and Si outermost. In rev-vdW-DF2 it had the lowest surface energy of 8 endings of 5 low-index faces that aren't polar, each in its smallest cell, at chemical potentials midway between those of the film's equilibria with its two neighbouring solids. In rev-vdW-DF2's tests of this slab with Cl, CO and an adatom, a finer k-mesh than the energies' moved an energy of adsorption by up to 0.03 eV (1.5%), a wider cell (where the site was the same) by 0.02 eV (1.1%), and more held layers by 0.04 eV (2.2%), where the percentages are of those energies' mean size. The film is taken to be this form of the crystal, though it may grow in another, or be amorphous.", "method": "Plane-wave PAW DFT in our DFT code. rev-vdW-DF2 made the structures and vibrations, from starts that learned potentials proposed, and r²SCAN+rVV10, optB88-vdW and RPBE are single points on those structures. optB88-vdW is close kin to rev-vdW-DF2, so their agreement shows little. RPBE has no dispersion, so it binds large fragments too weakly, to the slab and to each other. A star marks what is adsorbed. Energies are electronic, with no zero-point energy unless they say so. PET-MAD ran with D3 dispersion. The slab is Ru32Si32, with its lowest 32 atoms held, in a cell of 0.97 nm² by 22.5 Å, with a dipole correction. Its k-mesh is 2×2 shifted for structures and 3×3 for energies, which are extrapolated from a Gaussian smearing of 0.2 eV. Each energy had a search for lower electronic states. rev-vdW-DF2's also tested for a magnet, and the other methods have spin only where it found one. In a bond or a structure the slab's atoms are marked (s) and the layer's (l), and z is from the slab's highest atom under the layer alone. Atoms count as bonded within 1.22 times the sum of their covalent radii plus 0.1 Å, and hollows of different stacking aren't told apart. Wavenumbers are with the slab held still, so by the reduced mass the stretch of a bond to one of its atoms is too low, by up to about half where that atom is much the lighter. The layer is held still too, so the stretch of a heavy atom's bond to one of its light atoms can be several times too low. The layer's copies are spectators, and whatever the equation names is added to them. Every structure has that same count, which stay whole on the slab but are arranged anew, and its energy is taken against the layer alone, as its own search arranged it, which needn't be the lowest way. What is added can squeeze the spectators into the rest of a small cell, which can cost more than on a wide face at this coverage. Only a metal atom that is added, bare or in a complex, may bond to spectators, and not if one of its ligands is their like. Any other bond to one counts as another species, and so as another step. Whether such a layer would form, or last at a process's temperature, isn't tested here.", "the_layer_alone_in_rev-vdW-DF2": {"copies_by_their_bonds": {"Cl to 2 Ru and 1 Si": 3}}, "known_errors": ["Against 9 binding energies of H, O and small molecules on Ru, Rh and Ir, derived from measurements, the mean absolute error was 0.33 eV (29% of the mean size) in rev-vdW-DF2, 0.49 (43%) in r²SCAN+rVV10, 0.33 (29%) in optB88-vdW and 0.29 (25%) in RPBE. In rev-vdW-DF2, all of them were too strong. RPBE's error is mostly that of NH₃ and two alkanes, which it binds too weakly or not at all. In rev-vdW-DF2, 7 differences between them of over 0.2 eV (0.61 on average) were 25% off, and 100% had the right sign. So rev-vdW-DF2 missed our pass mark (0.2 eV and 25%, with differences under 50% off and 85% right in sign). Trends between faces are barely tested. No measured case had a halogen, a precursor or a large ligand, or was on Mo or a compound.", "That check is of clean faces. Among spectators only two values were checked, water's binding among O on Ru and CO's barrier to burning among O on Rh (with 0.44 of a layer, against the measured 0.5), and the mean absolute error was 0.18 eV (20% of the mean size) in rev-vdW-DF2, 0.33 (37%) in r²SCAN+rVV10, 0.18 (21%) in optB88-vdW and 0.27 (30%) in RPBE. These are too few for a pass.", "A lower arrangement may exist. A fragment that is no step's reactant has seldom had such a start.", "Of 161 random states and tops on covered faces, a search twice as long from another seed found one lower by over 0.1 eV for 29 (18%), by 1.12 eV at most, and only a higher one for 25. It found one for 1 of the 2 that had none.", "In 14 random cases with no spin in the narrower cells, VASP's r²SCAN+rVV10 gave the saddles' heights over their two ends within 0.008 eV of this program's on average (1.0% of their mean size), and 0.04 eV at worst."], "search": "The learned potential PET-MAD relaxed 72 starts, and then 32 changes to the lowest. Some were set aside, as it bonded to a spectator (6 starts); a spectator rose out of contact with the slab (2 starts). Another learned potential relaxed the lowest again. DFT relaxed 5 of the proposed structures.", "reaction": "3 HF(g) + SiH4(g) → SiF3* + 3.5 H2(g)", "its_energy_eV": {"covered": {"rev-vdW-DF2": -4.91, "r²SCAN+rVV10": -5.29, "optB88-vdW": -5.08, "RPBE": -3.95, "range": "1.34 eV, 28% of their mean size (0.38 eV without RPBE)", "signs": "agree"}, "clean": {"rev-vdW-DF2": -4.84, "r²SCAN+rVV10": -5.19, "optB88-vdW": -5.01, "RPBE": -3.97}}, "rise_from_the_clean_face_eV": {"rev-vdW-DF2": -0.07, "r²SCAN+rVV10": -0.1, "optB88-vdW": -0.07, "RPBE": 0.03, "range": "0.13 eV, of values near zero (0.03 eV without RPBE)", "signs": "too near zero to tell"}, "in_rev-vdW-DF2": {"bonded": "Si to 1 Ru", "bonded_on_the_clean_face": "Si to 1 Ru", "bonds_to_the_slab_Å": {"Si2–Ru(s)": [2.39]}, "own_bonds_Å": {"F1–Si2": 1.61, "Si2–F3": 1.61, "Si2–F4": 1.61}, "bader_charge_e": -0.08, "bader_charges_e": {"F1": -0.86, "Si2": 2.5, "F3": -0.86, "F4": -0.86}, "work_function_eV": {"the_layer_alone": 5.27, "with_it": 5.82}, "wavenumbers_cm-1": "25 43 48 162 163 174 298 300 423 764 843 854", "to_the_nearest_spectators_Å": ["F1–Cl(l) 3.44", "Si2–Cl(l) 3.83", "F4–Cl(l) 4.24"], "structure_Å": "F1 0.00 0.00 2.97; Si2 0.90 1.14 2.27; F3 0.41 2.51 2.96; F4 2.37 0.90 2.88; Ru(s) 0.76 1.13 -0.12; Cl(l) -1.19 -3.03 1.86; Cl(l) -2.85 1.84 1.86; Cl(l) 3.90 -2.92 1.89"}, "run_times": ["a search for a fragment's layers with the learned potential PET-MAD (80 atoms): 1,948 s on 16 vCPUs (AMD EPYC).", "anneals by molecular dynamics, and relaxations with a learned potential, and not DFT (67 atoms): 134 s on one shared H100.", "relaxations with a learned potential, and not DFT, 2 runs (67 to 71 atoms): 1 to 2 s each on one shared H100.", "rev-vdW-DF2 relaxation of a slab in our DFT code, 9 runs (67 to 71 atoms): 46 to 273 s each on 16 vCPUs (AMD EPYC, Intel Xeon).", "rev-vdW-DF2 single point on a slab in our DFT code, with a search for lower electronic states, 3 runs (67 to 71 atoms): 63 to 1,262 s each on 16 vCPUs (AMD EPYC, Intel Xeon).", "a search for a fragment's poses with the learned potential PET-MAD (68 atoms): 228 s on 16 vCPUs (AMD EPYC).", "a search for a fragment's poses among spectators with the learned potential PET-MAD (71 atoms): 234 s on 16 vCPUs (Intel Xeon).", "r²SCAN+rVV10 single point on a slab in our DFT code, with a search for lower electronic states, 2 runs (67 to 71 atoms): 127 to 213 s each on 16 vCPUs (AMD EPYC, Intel Xeon).", "optB88-vdW single point on a slab in our DFT code, with a search for lower electronic states, 2 runs (67 to 71 atoms): 45 to 60 s each on 16 vCPUs (AMD EPYC, Intel Xeon).", "RPBE single point on a slab in our DFT code, with a search for lower electronic states, 2 runs (67 to 71 atoms): 25 to 37 s each on 16 vCPUs (AMD EPYC).", "rev-vdW-DF2 force constants of an adsorbate by finite differences in our DFT code (71 atoms): 300 s on 16 vCPUs (Intel Xeon)."]}